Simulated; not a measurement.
{"formula": "Ti4AlCO2", "space_group": "P6_3/mmc", "property": "relaxed structure and formation energy", "method": {"name": "r²SCAN", "program": "dft", "known_error": "On compounds other than oxides and halides in our tests, it missed measured formation enthalpies by 0.06 eV per atom and volumes by 1.6% on average. Its competing phases and elements may have used any of our builds. Put on one zero, their energies agreed within 0.13 meV per atom in nine of ten, but about one magnetic run in fifty ended in another state."}, "notes": ["A learned potential took the relaxation's first steps, and DFT finished it. No distortion of lower symmetry was looked for, except any that an order of spins or orbitals brings, so the crystal may be unstable against one.", "The hull is built from a list of measured and predicted phases of these elements, in the same method. Most of those were relaxed by a learned potential and then loosely by DFT, which in a few left the potential's cell as it was.", "In our tests the cohesive energies of 22 transition metals missed by 0.4 eV per atom on average, and a compound carries its elements' errors in proportion.", "The states at the Fermi level are averaged over about 0.1 eV.", "A label such as Ti1 counts that element's sites, in the structure's order.", "The formation energy is relative to ω-Ti (lower in r²SCAN than its usual form), fcc Al, graphite and O₂ molecules.", "Our list of phases has no other structure of this formula, so none was compared."], "structure": {"cell": {"a": 2.957, "c": 24.22}, "sites": [["Ti", "4e", 0, 0, 0.1599], ["Ti", "4f", "1/3", "2/3", 0.0487], ["Al", "2c", "1/3", "2/3", 0.25], ["C", "2a", 0, 0, 0], ["O", "4f", "1/3", "2/3", 0.6053]], "relaxed_in": "r²SCAN", "before_relaxation": {"source": "a calculated one, made by putting other elements into a structure from the Materials Project or the Crystallography Open Database and relaxing it with the learned potential PET-OMat", "space_group": "P6_3/mmc", "cell": {"a": 2.988, "c": 24.11}, "sites": [["Ti", "4e", 0, 0, 0.1601], ["Ti", "4f", "1/3", "2/3", 0.0487], ["Al", "2c", "1/3", "2/3", 0.25], ["C", "2a", 0, 0, 0], ["O", "4f", "1/3", "2/3", 0.6062]]}}, "values": {"formation_energy_eV_per_atom": -1.758, "energy_above_hull_meV_per_atom": 59, "cohesive_energy_eV_per_atom": 6.21, "band_gap_eV": 0.0, "states_at_fermi_level_per_eV_per_atom": 0.54, "unenhanced_sommerfeld_coefficient_mJ_per_K2_per_mol_of_atoms": 1.28, "density_g_per_cm3": 4.75, "volume_Å3_per_atom": 11.46, "magnetic_order": "none", "dimensions_of_bonding": 3, "is_polar": false, "nearest_neighbours_Å": {"Ti–C": 2.08, "Ti–O": 2.16, "Ti–Al": 2.77}, "neighbours": {"Ti1": "3 O at 2.16 Å, 3 Al at 2.77 Å and 9 Ti (6 at 2.96 and 3 at 3.19 Å)", "Ti2": "3 C at 2.08 Å, 3 O at 2.19 Å and 12 Ti (3 at 2.91, 6 at 2.96 and 3 at 3.19 Å) [TiC₃O₃ octahedron, angles 85 to 92°]", "Al": "6 Ti at 2.77 Å and 6 Al at 2.96 Å [anticuboctahedron]", "C": "6 Ti at 2.08 Å", "O": "6 Ti (3 at 2.16 and 3 at 2.19 Å)"}, "lowest_mixture_of_other_formulas": [{"formula": "Ti6C3O2", "space_group": "C2/m", "share_of_atoms": 0.458, "formation_energy_eV_per_atom": -1.682, "structure_is_from": "Alexandria"}, {"formula": "Ti3Al2O", "space_group": "P4_132", "share_of_atoms": 0.325, "formation_energy_eV_per_atom": -1.285, "structure_is_from": "Alexandria"}, {"formula": "TiO", "space_group": "P-62m", "share_of_atoms": 0.175, "formation_energy_eV_per_atom": -2.804, "structure_is_from": "the Materials Project"}, {"formula": "Al2O3", "space_group": "R-3c", "share_of_atoms": 0.042, "formation_energy_eV_per_atom": -3.308, "structure_is_from": "the Materials Project"}], "energy_above_that_mixture_meV_per_atom": 59}, "notes_on_the_results": {"notes": ["Through its 3 O, Ti1 shares edges with 3 Ti, and corners with 9 Ti (Ti–O–Ti 86 to 179°). Through its 3 C and 3 O, Ti2 shares edges with 12 Ti, and corners with 6 Ti (Ti–C/O–Ti 179 to 180°). That count leaves out Al.", "No state is clearly lower than this one, of those found from nine collinear starts."]}, "run_times": {"relaxation_and_ground_state": ["r²SCAN single point, 12 runs: from 13 s (16 atoms, 288 k-points, spin-polarised, light settings) to 2.5 min (32 atoms, 300 k-points, spin-polarised) on 4 vCPUs, summing to 6.7 min.", "r²SCAN single point (32 atoms, 144 k-points, spin-polarised, light settings): 25 s on 16 vCPUs (AMD EPYC).", "r²SCAN single point (32 atoms, 144 k-points, spin-polarised, light settings): 4 s on one H100 GPU.", "r²SCAN relaxation (16 atoms, 294 k-points, 6 steps): 23 s on 4 vCPUs (Intel Xeon).", "r²SCAN single point with band energies (16 atoms, 338 k-points, bands at 122 k-points): 8 s on 16 vCPUs (AMD EPYC).", "Together these used 37 vCPU-minutes and 4 s of an H100."]}}